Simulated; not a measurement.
{"formula": "Ba3B6O11F2", "space_group": "P2_1", "property": "vacancy", "of": {"defect": "Ba vacancy", "site": ["Ba", "2a", 0.4363, 0.1537, 0.9649], "charge": 0}, "method": {"name": "r²SCAN supercell, relaxed in a fixed cell", "program": "dft", "known_error": "In 25 pure metals the vacancy's energy was 0.3 eV from the measured one on average and up to 1.1 eV off, and five vacancies other than O's in compounds with a gap were 0.2 to 1.1 eV too low; no alloy or metallic compound was checked, and of magnetic compounds only two oxides, whose O vacancies were 0.3 and 0.9 eV too high."}, "notes": ["It is in a supercell of 88 atoms that repeats every 10.6 Å.", "In the compound the chemical potential of Ba is at most its element's, and wherever it is lower, the vacancy costs less by as much.", "Only the neutral defect was calculated, though in a crystal with a gap a charged one may cost less.", "An element's sites are numbered in the order in which the structure lists them.", "The remaining notes are on the crystal's structure and ground state.", "The gap in r²SCAN is typically 20 to 30% too narrow, by our tests."], "values": {"formation_energy_with_its_atom_put_in_its_element_eV": 10.92, "element_as": "bcc Ba (space group Im-3m)", "change_of_net_moment_muB": 0.0}, "structure": {"cell": {"a": 6.571, "b": 8.521, "c": 9.696, "beta": 101.27}, "sites": [["Ba", "2a", 0.0054, 0, 0.2398], ["Ba", "2a", 0.4363, 0.1537, 0.9649], ["Ba", "2a", 0.4383, 0.6465, 0.4578], ["B", "2a", 0.0052, 0.3202, 0.4524], ["B", "2a", 0.0791, 0.6274, 0.1358], ["B", "2a", 0.0821, 0.8528, 0.9338], ["B", "2a", 0.0916, 0.0959, 0.6349], ["B", "2a", 0.289, 0.3818, 0.2026], ["B", "2a", 0.3091, 0.8596, 0.7335], ["O", "2a", 0.0067, 0.6761, 0.2648], ["O", "2a", 0.0538, 0.4765, 0.4483], ["O", "2a", 0.0578, 0.022, 0.9584], ["O", "2a", 0.1164, 0.2917, 0.1582], ["O", "2a", 0.1214, 0.773, 0.0692], ["O", "2a", 0.1415, 0.2207, 0.535], ["O", "2a", 0.1765, 0.7612, 0.6237], ["O", "2a", 0.2618, 0.8214, 0.8687], ["O", "2a", 0.2841, 0.5414, 0.1864], ["O", "2a", 0.2876, 0.0241, 0.6958], ["O", "2a", 0.4704, 0.307, 0.2637], ["F", "2a", 0.3583, 0.4359, 0.8874], ["F", "2a", 0.3675, 0.933, 0.3863]], "relaxed_in": "r²SCAN", "starting_structure": "a measured one from the Crystallography Open Database"}, "ground_state": {"method": "r²SCAN", "program": "dft", "energy_above_hull_meV_per_atom": 0, "magnetic_order": "none"}, "notes_on_the_results": {"notes": ["Of the sites that DFT relaxed, the cheapest is Ba2. With no atom moved, it would take 11.83 eV in a run without spin, and perhaps far less with spin. In the unrelaxed cell, electrons or holes crowd the bands, for which our own rough estimate has taken 0.31 eV off. Without such corrections, relaxing gains 1.21 eV.", "Relaxing moves the nearest atoms: 2 F by 0.30 to 0.78 Å outwards; 4 O by between 0.30 Å inwards and 0.04 Å outwards. The distances that shorten by 0.4 Å or more, to under 3.6 Å, are 1 O–O from 2.35 to 1.51 Å, 1 Ba–F from 4.56 to 3.42 Å, 1 B–O from 3.48 to 2.66 Å, 1 B–F from 3.52 to 2.69 Å, 2 O–O from 3.88 to 3.07 Å, 1 B–F from 3.72 to 3.28 Å and 5 more, which may include new bonds.", "The crystal's gap in r²SCAN is 5.94 eV, and the vacancy leaves 2.0 empty states in it, about 3.9 eV above the valence band.", "A learned potential (PET-OMat) gave DFT its first guesses. It also pushed the atoms around this vacancy to look for other minima, and the lowest that it reached in that way led DFT to the same energy as another starting structure. 12 further starting structures for DFT had a new bond between two of the vacancy's anions. One of those gave the lowest form. Also relaxed: Ba3 from its first guess, at the same energy (its largest move is F's 0.49 Å); Ba2 from its first guess, 0.06 eV higher (its largest move is F's 0.86 Å); Ba1 from its first guess, 0.08 eV higher (its largest move is F's 0.95 Å); Ba1 from a starting structure with bonded anions, 0.16 eV higher; Ba1 from a starting structure with bonded anions, 0.52 eV higher; Ba3 from a starting structure with bonded anions, 0.57 eV higher; Ba2 from a starting structure with bonded anions, 0.79 eV higher; Ba2 from a starting structure with bonded anions, 1.35 eV higher; Ba2 from a starting structure with bonded anions, 2.14 eV higher; Ba3 from a starting structure with bonded anions, 2.95 eV higher."]}, "run_times": {"this_property": ["The learned potential PET-OMat, relaxations of a supercell with a vacancy (87 atoms, 3 defect positions): 4.8 min on 16 vCPUs (AMD EPYC).", "r²SCAN relaxation in a fixed cell, 31 runs (9 k-points): from 38 s (88 atoms, 7 steps) to 5.1 min (87 atoms, spin-polarised, 12 steps) on 16 vCPUs, summing to 64 min.", "r²SCAN single point, 70 runs: from 22 s (44 atoms, 32 k-points) to 3.3 min (87 atoms, 9 k-points, spin-polarised) on 16 vCPUs, summing to 89 min.", "r²SCAN single point (44 atoms, 18 k-points): 51 s on 4 vCPUs (Intel Xeon).", "Together these used 42 vCPU-hours.", "Its runs, timed or not, include those on the perfect crystal, but not any shared ones behind its element's energy."]}}